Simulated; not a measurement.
{"formula": "KTiHF6", "space_group": "P1", "property": "spin–orbit splittings at the band edges", "method": {"name": "r²SCAN with spin–orbit coupling", "program": "dft", "known_error": "In our tests on 11 semiconductors with no atom heavier than tellurium, r²SCAN's split-off energies were typically 5% under the measured ones (in Carrier and Wei, arXiv:cond-mat/0403409), while its gaps are usually too narrow, and its spin splittings have had only one test against measurement (Sakano et al., arXiv:1205.3005)."}, "notes": ["The bands, and so the gap, were made self-consistent with spin–orbit coupling, with no atom moved.", "Coordinates of k are in the reciprocal axes of the conventional cell.", "The remaining notes are on the crystal's structure and ground state.", "The gap of a halide in r²SCAN is typically 25 to 35% too narrow, by our tests."], "structure": {"cell": {"a": 4.824, "b": 5.071, "c": 5.7, "alpha": 87.22, "beta": 69.37, "gamma": 84.46}, "sites": [["K", "1a", 0, 0, 0], ["Ti", "1a", 0.278, 0.5525, 0.4083], ["H", "1a", 0.7026, 0.8073, 0.5626], ["F", "1a", 0.0254, 0.4183, 0.6986], ["F", "1a", 0.0992, 0.4507, 0.2022], ["F", "1a", 0.4422, 0.7387, 0.6234], ["F", "1a", 0.4649, 0.7983, 0.1693], ["F", "1a", 0.5556, 0.2844, 0.348], ["F", "1a", 0.9199, 0.8658, 0.5091]], "relaxed_in": "r²SCAN", "starting_structure": "a calculated one from the Alexandria database"}, "values": {"r²SCAN_gap_without_the_coupling_eV": 5.45, "r²SCAN_gap_with_the_coupling_eV": 5.45, "valence_top_at": "near k = (−0.11, 0.07, 0.06)", "conduction_bottom_at": "near k = (0.01, 0.49, −0.03)", "valence_spin_splitting_meV": 4, "conduction_spin_splitting_meV": 0, "conduction_spin_splitting_coefficient_α_eV_Å": "under 0.05"}, "ground_state": {"method": "r²SCAN", "program": "dft", "energy_above_hull_meV_per_atom": 30, "magnetic_order": "none"}, "notes_on_the_results": {"notes": ["Without the coupling, neither edge is a threefold level that lies clear of the other bands, so no split-off energy is given.", "Spins at the valence edge: the band's two branches lie 4.1 meV apart. The edge is a valley away from the k-points at which time reversal makes them meet, so it has no linear coefficient.", "Spins at the conduction edge: the band's two branches lie within 1 meV of each other. Near the zone-boundary point k = (0, 0.5, 0) they have no splitting that is linear in k, or one with a coefficient under 0.05 eV Å. The fit gives about 0.005, which is too small to be resolved here.", "The remaining notes are on the crystal's structure and ground state.", "The crystal lies 30 meV per atom above another structure of this formula, one from OQMD in space group C2/c."]}, "run_times": {"this_property": ["r²SCAN+SOC single point with band energies (9 atoms, 72 k-points, with a search for the band edges over many further k-points): 18 s on 16 vCPUs (Intel Xeon)."]}}